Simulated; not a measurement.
{"formula": "VGa", "space_group": "P2_1/m", "property": "relaxed structure and formation energy", "method": {"name": "r²SCAN", "program": "dft", "known_error": "On magnetic metals in our tests, it missed measured formation enthalpies by 0.08 eV per atom and volumes by 2% on average. Its competing phases and elements may have used any of our builds. Put on one zero, their energies agreed within 0.13 meV per atom in nine of ten, but about one magnetic run in fifty ended in another state."}, "notes": ["A learned potential took the relaxation's first steps, and DFT finished it. No distortion of lower symmetry was looked for, except any that an order of spins or orbitals brings, so the crystal may be unstable against one.", "The hull is built from a list of measured and predicted phases of these elements, in the same method. Most of those were relaxed by a learned potential and then loosely by DFT, which in a few left the potential's cell as it was.", "In our tests the cohesive energies of 22 transition metals missed by 0.4 eV per atom on average, and a compound carries its elements' errors in proportion.", "The states at the Fermi level are averaged over about 0.1 eV.", "The formation energy is relative to bcc V and α-Ga.", "r²SCAN can give a metal moments that are too large, or that the real one lacks, and can choose the wrong order.", "r²SCAN's large moments on V made several metals' volumes over 5% too large in our tests."], "values": {"formation_energy_eV_per_atom": -0.3, "energy_above_hull_meV_per_atom": 0, "cohesive_energy_eV_per_atom": 4.06, "band_gap_eV": 0.0, "states_at_fermi_level_per_eV_per_atom": 0.14, "unenhanced_sommerfeld_coefficient_mJ_per_K2_per_mol_of_atoms": 0.33, "density_g_per_cm3": 6.96, "volume_Å3_per_atom": 14.4, "magnetic_order": "antiferromagnetic", "kind_of_order_is_decided_in_this_method": true, "net_moment_μB_per_formula_unit": 0.0, "dimensions_of_bonding": 3, "is_polar": false, "nearest_neighbours_Å": {"V–Ga": 2.53}, "neighbours": {"V": "8 Ga at 2.53 to 2.89 Å and 4 V (2 at 2.70 and 2 at 2.73 Å) [anticuboctahedron]", "Ga": "8 V at 2.53 to 2.89 Å and 4 Ga (2 at 2.71 and 2 at 2.73 Å) [anticuboctahedron]"}, "lowest_mixture_of_other_formulas": [{"formula": "V2Ga5", "space_group": "P4/mbm", "share_of_atoms": 0.538, "formation_energy_eV_per_atom": -0.305, "structure_is_from": "the Materials Project"}, {"formula": "V3Ga", "space_group": "Fm-3m", "share_of_atoms": 0.462, "formation_energy_eV_per_atom": -0.278, "structure_is_from": "our own calculations"}], "energy_above_that_mixture_meV_per_atom": -8}, "measured": ["Measured on GaV (phase not stated): band gap 0 eV (a metal, no gap)."], "structure": {"cell": {"a": 2.731, "b": 4.441, "c": 4.759, "beta": 93.86}, "sites": [["V", "2e", 0.0808, 0.25, 0.3492], ["Ga", "2e", 0.5067, 0.25, 0.8374]], "relaxed_in": "r²SCAN", "before_relaxation": {"source": "a calculated one from the Alexandria database", "space_group": "P2_1/m", "cell": {"a": 2.701, "b": 4.35, "c": 4.827, "beta": 94.84}, "sites": [["V", "2e", 0.0758, 0.25, 0.3625], ["Ga", "2e", 0.5102, 0.25, 0.8468]]}}, "notes_on_the_results": {"notes": ["Another structure of this formula, one built by analogy with a form of VAl, in space group P4/mmm, lies 1 meV per atom below the crystal, which counts as a tie, and has nearly the same volume.", "It has no gap, as the valence and conduction bands overlap, by at least 0.37 eV."]}, "run_times": {"relaxation_and_ground_state": ["The learned potential PET-OMat, first guess at the structure, which DFT may not use (4 atoms): 11 s on 4 vCPUs (AMD EPYC).", "r²SCAN single point, 10 runs (4 atoms): from 9 s (160 k-points, spin-polarised) to 39 s (720 k-points, spin-polarised, light settings) on 4 vCPUs (Intel Xeon), summing to 3.1 min.", "r²SCAN single point, 16 runs (8 atoms, spin-polarised): from 5 s (420 k-points, light settings) to 25 s (784 k-points) on 16 vCPUs, summing to 2.8 min.", "r²SCAN relaxation, 2 runs (4 atoms): 24 s (648 k-points, 8 steps) and 32 s (660 k-points, 7 steps) on 4 vCPUs (Intel Xeon).", "r²SCAN relaxation, 2 runs: 24 s (4 atoms, 3,960 k-points, 6 steps) and 24 s (8 atoms, 336 k-points, spin-polarised, 9 steps) on 16 vCPUs (Intel Xeon).", "r²SCAN single point with band energies, 2 runs (8 atoms, 784 k-points, spin-polarised): 13 s (bands at 525 k-points) and 15 s (bands at 15 k-points) on 16 vCPUs.", "Together these used 81 vCPU-minutes."]}}